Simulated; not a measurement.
{"formula": "Cu5ZnSi", "space_group": "Cmcm", "property": "plasma frequency and Fermi velocity", "method": {"name": "r²SCAN", "program": "The DFT code and BoltzTraP2 26.3.1", "known_error": "In our tests on 28 metals, its plasma frequencies missed the measured ones by 13% in the median and were mostly too high, most of all in the magnets Fe and FeSn, at 1.7 and 2.6 times the measured."}, "notes": ["BoltzTraP2 interpolated the bands from 213 irreducible k-points. The sums over the Fermi surface are at 300 K, without spin–orbit coupling. The plasma frequency is Drude's, unscreened. All electrons are taken to have one mean free path λ, which isn't calculated. Correlations that make electrons heavier are left out."], "structure": {"cell": {"a": 6.602, "b": 5.424, "c": 9.652}, "sites": [["Cu", "4c", 0, 0.0689, 0.25], ["Cu", "16h", 0.2057, 0.3494, 0.111], ["Zn", "4c", 0, 0.6345, 0.25], ["Si", "4a", 0, 0, 0]], "relaxed_in": "r²SCAN", "starting_structure": "a calculated one from the Alexandria database"}, "values": {"plasma_frequency_eV": 5.94, "rms_fermi_velocity_1e5_m_per_s": 9.22, "resistivity_times_mean_free_path_1e-16_ohm_m2": 13.2, "lowest_plasma_frequency_eV": 5.25, "highest_plasma_frequency_eV": 6.46, "resistivity_times_mean_free_path_along_best_axis_1e-16_ohm_m2": 11.1, "resistivity_times_mean_free_path_along_worst_axis_1e-16_ohm_m2": 17.5}, "ground_state": {"method": "r²SCAN", "program": "dft", "energy_above_hull_meV_per_atom": 62, "magnetic_order": "none"}, "notes_on_the_results": {"notes": ["The plasma frequency is 6.46 eV along a, 6.06 along b and 5.25 along c, with a root mean square of 5.94. On their own k-mesh, these sums have 0.20 states per eV and atom at the Fermi level.", "The resistivity times λ is 11.1 × 10⁻¹⁶ Ω m² along a, 12.5 along b and 17.5 along c, with a harmonic mean of 13.2."]}, "run_times": {"this_property": ["r²SCAN single point with band energies, 3 runs (14 atoms, 288 k-points): from 8 s (bands at 100 k-points) to 24 s (bands at 213 k-points) on 16 vCPUs, summing to 51 s.", "BoltzTraP2, band interpolation and Boltzmann transport, 2 runs (14 atoms, 6 bands): 7 s (100 irreducible k-points) and 8 s (213 irreducible k-points) on 4 vCPUs (AMD EPYC).", "Together these used 15 vCPU-minutes."]}}